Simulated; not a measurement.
{"material": "RuAl(110) on La₂SiO₅(−101) (X1 oxyorthosilicate structure)", "family": "metal films on ceramics with which they would react", "design": {"metal": "RuAl(110)", "substrate": "La2SiO5(-101)"}, "interface": "RuAl(110) on La₂SiO₅(−101) (X1 oxyorthosilicate structure)", "metal_structure": "caesium chloride", "model": "A clean film on a clean face, at 0 K. It is strained to a common cell with at least six of its atoms to a layer, and never to a smaller one or a multiple of that, even where the two lattices match, so it usually meets the face at many different sites. The work of adhesion is the work to part them, or twice the metal's surface energy if that is less. The contact angle follows from it by the Young–Dupré equation.", "method": "r²SCAN+rVV10 with PAW at 450 eV, in the DFT code. The learned potential PET-MAD searched for the face's reconstruction and the film's placing, and DFT relaxed the lowest that it found, with the ceramic's lower half held and the film's outer layers rigid. There is no dipole correction. Each material's crystal and surface energy, and an insulator's band edges, were calculated once beforehand, and aren't among this design's timed runs.", "check_against_measurements": {"summary": "This method failed its check. On 45 pairs that would react, changes in the work of adhesion were 1.3 J/m² from those of liquid drops, mostly read at second hand, where 0.45 was allowed and predicting none gives 0.94. Under half of the large changes had the right sign. The drops' works were divided by 0.78, for temperature. A real drop lies on the products of its reaction, while this film lies on the unreacted crystal. The angle was not scored, and the height and any barrier are unchecked.", "properties": {}}, "warnings": ["The film is perfectly ordered, and none of its elements is let gather at a face. Its contact angle is only formal."], "work_of_adhesion_J_per_m2": 1.2, "work_to_part_J_per_m2": 1.2, "work_to_part_before_sides_relax_J_per_m2": 1.49, "work_to_part_by_PET_MAD_J_per_m2": 0.87, "given_back_as_sides_relax_J_per_m2": {"film": 0.19, "ceramic": 0.11}, "contact_angle_degrees": 124, "metal_surface_energy_J_per_m2": 2.7, "ceramic_surface_energy_mean_of_both_faces_J_per_m2": 0.92, "first_layer_above_highest_ceramic_atom_angstrom": 2.2, "first_layer_to_nearest_ceramic_atom": {"Al–O": {"least_angstrom": 2.81, "mean_angstrom": 3.25, "film_atoms": 6, "film_atoms_near_the_least": 1, "near_means_within_angstrom": 0.35}, "Al–La": {"least_angstrom": 3.21, "mean_angstrom": 3.56, "film_atoms": 6, "film_atoms_near_the_least": 3, "near_means_within_angstrom": 0.35}, "Al–Si": {"least_angstrom": 3.54, "mean_angstrom": 4.22, "film_atoms": 6, "film_atoms_near_the_least": 2, "near_means_within_angstrom": 0.35}, "Ru–O": {"least_angstrom": 2.1, "mean_angstrom": 2.56, "film_atoms": 6, "film_atoms_near_the_least": 4, "near_means_within_angstrom": 0.35}, "Ru–La": {"least_angstrom": 3.48, "mean_angstrom": 3.63, "film_atoms": 6, "film_atoms_near_the_least": 5, "near_means_within_angstrom": 0.35}, "Ru–Si": {"least_angstrom": 3.26, "mean_angstrom": 3.9, "film_atoms": 6, "film_atoms_near_the_least": 3, "near_means_within_angstrom": 0.35}}, "in_the_top_angstrom_of_a_cell_of_the_bare_face": "5 O and 2 La", "area_angstrom2": 72.4, "film_principal_strains": [0.0234, -0.059], "angle_as_laid_between_film_shortest_in_plane_bond_and_face_shortest_repeat_degrees": 18.0, "k_mesh": [4, 3, 1], "electron_barrier_with_HSE06_edges_eV": 2.85, "ceramic_HSE06_gap_on_its_mesh_eV": 6.28, "barrier_range_over_the_middle_atoms_eV": 0.34, "barrier_definition": "The bulk's HSE06 conduction edge, lined up on the electrostatic potential at the slab's middle atoms, less the slab's r²SCAN+rVV10 Fermi level. The range is the span of those atoms' line-ups. That span is between single sites of a thin, relaxed slab, and isn't the mean's error. In 173 test designs the innermost atoms alone moved the mean by at most about 0.25 eV.", "bulk_HSE06_and_r2SCAN_edges_seconds_on_16_CPUs": 377, "crystals": ["La₂SiO₅ is indexed in P21/c, with a = 9.288 Å, b = 7.463 Å, c = 7.031 Å, β = 108.5°, as DFT relaxed it. It started from the Materials Project's entry mp-5152, which PET-MAD relaxed first.", "RuAl is indexed in Pm-3m, with a = 2.977 Å, as DFT relaxed it. It started from the Crystallography Open Database's entry 1527371, which PET-MAD relaxed first."], "structure_relaxed_by_PET_MAD": {"cell_angstrom": [[0.0, 7.463, 0.0], [-9.705, 0.0, 0.0], [0.0, 0.0, 31.123]], "elements": ["O", "O", "O", "O", "O", "La", "La", "Si", "Si", "La", "La", "O", "O", "O", "O", "O", "O", "O", "O", "O", "O", "La", "La", "Si", "Si", "La", "La", "O", "O", "O", "O", "O", "O", "O", "O", "O", "O", "La", "La", "Si", "Si", "La", "La", "O", "O", "O", "O", "O", "O", "O", "O", "O", "O", "La", "La", "Si", "Si", "La", "La", "O", "O", "O", "O", "O", "Al", "Al", "Al", "Al", "Al", "Al", "Ru", "Ru", "Ru", "Ru", "Ru", "Ru", "Al", "Al", "Al", "Al", "Al", "Al", "Ru", "Ru", "Ru", "Ru", "Ru", "Ru", "Al", "Al", "Al", "Al", "Al", "Al", "Ru", "Ru", "Ru", "Ru", "Ru", "Ru", "Al", "Al", "Al", "Al", "Al", "Al", "Ru", "Ru", "Ru", "Ru", "Ru", "Ru"], "positions_angstrom": [[-1.15, 0.616, 5.5], [-4.599, 3.894, 5.762], [-7.136, 2.738, 5.928], [-2.465, 5.598, 6.047], [-7.154, 6.542, 6.165], [-2.511, 2.685, 6.361], [-8.574, 0.905, 6.425], [-1.699, 6.926, 6.542], [-5.698, 3.066, 6.633], [-8.412, 4.7, 6.858], [-4.842, 6.151, 6.825], [-0.263, 2.878, 7.126], [-4.922, 1.775, 7.206], [-0.341, 6.518, 7.402], [-2.771, 0.322, 7.454], [-6.142, 4.211, 7.765], [-2.663, 3.203, 8.635], [-6.057, 7.144, 8.937], [-8.469, 0.986, 8.927], [-3.936, 5.603, 9.116], [-8.627, 4.664, 9.195], [-3.975, 1.092, 9.443], [-0.358, 2.798, 9.576], [-3.194, 4.318, 9.734], [-7.126, 0.577, 9.789], [-0.274, 6.537, 9.946], [-6.35, 4.889, 10.086], [-1.666, 0.945, 10.34], [-6.379, 1.868, 10.385], [-1.83, 4.703, 10.556], [-4.241, 3.455, 10.637], [-7.688, 6.955, 10.896], [-4.122, 0.536, 11.868], [-7.548, 4.008, 12.109], [-0.237, 2.731, 12.159], [-5.412, 5.633, 12.368], [-0.434, 6.519, 12.387], [-5.42, 2.6, 12.702], [-1.82, 0.946, 12.783], [-4.659, 6.91, 12.98], [-8.602, 3.144, 13.005], [-1.779, 4.653, 13.137], [-7.854, 6.378, 13.247], [-3.177, 2.785, 13.58], [-7.851, 1.89, 13.675], [-3.297, 6.51, 13.805], [-5.686, 0.316, 13.911], [-9.185, 4.259, 14.063], [-5.626, 3.185, 15.074], [-9.006, 7.18, 15.233], [-1.676, 1.039, 15.388], [-6.942, 5.604, 15.425], [-1.872, 4.635, 15.541], [-6.878, 1.195, 16.016], [-3.287, 2.825, 16.089], [-6.136, 4.388, 16.08], [-0.353, 0.515, 16.178], [-3.23, 6.56, 16.329], [-9.339, 4.79, 16.363], [-4.595, 0.972, 16.815], [-9.232, 1.678, 16.924], [-4.766, 4.827, 16.83], [-7.223, 3.564, 16.992], [-0.937, 6.738, 17.089], [-6.641, 8.771, 19.405], [-11.526, 8.841, 19.338], [-8.214, 6.327, 19.35], [-14.679, 11.229, 19.298], [-13.062, 6.325, 19.471], [-9.83, 11.33, 19.422], [-7.414, 11.279, 19.104], [-12.25, 11.311, 19.255], [-9.059, 8.852, 19.08], [-5.784, 6.266, 19.201], [-13.952, 8.738, 18.911], [-10.655, 6.367, 19.14], [-8.235, 10.047, 21.328], [-13.094, 10.027, 21.336], [-9.843, 7.578, 21.319], [-6.614, 12.517, 21.33], [-14.697, 7.564, 21.326], [-11.456, 12.552, 21.392], [-5.804, 10.041, 21.396], [-10.661, 10.041, 21.405], [-7.422, 7.554, 21.408], [-13.896, 12.51, 21.412], [-12.272, 7.578, 21.425], [-9.032, 12.548, 21.419], [-6.611, 8.8, 23.518], [-11.463, 8.8, 23.518], [-8.228, 6.312, 23.518], [-14.698, 11.287, 23.518], [-13.081, 6.312, 23.518], [-9.846, 11.287, 23.518], [-7.42, 11.288, 23.518], [-12.272, 11.288, 23.518], [-9.037, 8.8, 23.518], [-5.802, 6.312, 23.518], [-13.889, 8.8, 23.518], [-10.654, 6.312, 23.518], [-8.228, 10.044, 25.623], [-13.081, 10.044, 25.623], [-9.846, 7.556, 25.623], [-6.611, 12.531, 25.623], [-14.698, 7.556, 25.623], [-11.463, 12.531, 25.623], [-5.802, 10.044, 25.623], [-10.654, 10.044, 25.623], [-7.42, 7.556, 25.623], [-13.889, 12.531, 25.623], [-12.272, 7.556, 25.623], [-9.037, 12.531, 25.623]]}, "structure_relaxed_by_DFT": {"cell_angstrom": [[0.0, 7.463, 0.0], [-9.705, 0.0, 0.0], [0.0, 0.0, 31.123]], "elements": ["O", "O", "O", "O", "O", "La", "La", "Si", "Si", "La", "La", "O", "O", "O", "O", "O", "O", "O", "O", "O", "O", "La", "La", "Si", "Si", "La", "La", "O", "O", "O", "O", "O", "O", "O", "O", "O", "O", "La", "La", "Si", "Si", "La", "La", "O", "O", "O", "O", "O", "O", "O", "O", "O", "O", "La", "La", "Si", "Si", "La", "La", "O", "O", "O", "O", "O", "Al", "Al", "Al", "Al", "Al", "Al", "Ru", "Ru", "Ru", "Ru", "Ru", "Ru", "Al", "Al", "Al", "Al", "Al", "Al", "Ru", "Ru", "Ru", "Ru", "Ru", "Ru", "Al", "Al", "Al", "Al", "Al", "Al", "Ru", "Ru", "Ru", "Ru", "Ru", "Ru", "Al", "Al", "Al", "Al", "Al", "Al", "Ru", "Ru", "Ru", "Ru", "Ru", "Ru"], "positions_angstrom": [[-1.15, 0.616, 5.5], [-4.599, 3.894, 5.762], [-7.136, 2.738, 5.928], [-2.465, 5.598, 6.047], [-7.154, 6.542, 6.165], [-2.511, 2.685, 6.361], [-8.574, 0.905, 6.425], [-1.699, 6.926, 6.542], [-5.698, 3.066, 6.633], [-8.412, 4.7, 6.858], [-4.842, 6.151, 6.825], [-0.263, 2.878, 7.126], [-4.922, 1.775, 7.206], [-0.341, 6.518, 7.402], [-2.771, 0.322, 7.454], [-6.142, 4.211, 7.765], [-2.663, 3.203, 8.635], [-6.057, 7.144, 8.937], [-8.469, 0.986, 8.927], [-3.936, 5.603, 9.116], [-8.627, 4.664, 9.195], [-3.975, 1.092, 9.443], [-0.358, 2.798, 9.576], [-3.194, 4.318, 9.734], [-7.126, 0.577, 9.789], [-0.274, 6.537, 9.946], [-6.35, 4.889, 10.086], [-1.666, 0.945, 10.34], [-6.379, 1.868, 10.385], [-1.83, 4.703, 10.556], [-4.241, 3.455, 10.637], [-7.688, 6.955, 10.896], [-4.116, 0.51, 11.85], [-7.527, 3.989, 12.098], [-0.226, 2.716, 12.135], [-5.426, 5.616, 12.371], [-0.425, 6.519, 12.375], [-5.427, 2.563, 12.673], [-1.815, 0.932, 12.765], [-4.646, 6.886, 12.969], [-8.584, 3.114, 12.984], [-1.736, 4.644, 13.117], [-7.826, 6.367, 13.245], [-3.157, 2.786, 13.553], [-7.831, 1.846, 13.63], [-3.274, 6.483, 13.78], [-5.653, 0.302, 13.918], [-9.159, 4.223, 14.057], [-5.631, 3.17, 15.027], [-8.98, 7.176, 15.224], [-1.661, 1.039, 15.366], [-6.93, 5.611, 15.42], [-1.849, 4.63, 15.528], [-6.87, 1.202, 16.006], [-3.29, 2.84, 15.985], [-6.112, 4.383, 16.037], [-0.328, 0.523, 16.151], [-3.201, 6.569, 16.29], [-9.303, 4.784, 16.348], [-4.57, 0.998, 16.816], [-9.208, 1.693, 16.895], [-4.722, 4.823, 16.742], [-7.18, 3.559, 16.98], [-0.914, 6.754, 17.082], [-6.64, 8.8, 19.44], [-11.53, 8.832, 19.374], [-8.258, 6.336, 19.384], [-14.688, 11.24, 19.333], [-13.104, 6.314, 19.487], [-9.845, 11.308, 19.437], [-7.418, 11.324, 19.122], [-12.265, 11.299, 19.296], [-9.055, 8.836, 19.14], [-5.832, 6.304, 19.284], [-13.949, 8.732, 18.937], [-10.703, 6.327, 19.132], [-8.248, 10.054, 21.344], [-13.106, 10.022, 21.387], [-9.862, 7.567, 21.327], [-6.643, 12.528, 21.387], [-14.713, 7.578, 21.384], [-11.483, 12.539, 21.434], [-5.819, 10.056, 21.418], [-10.672, 10.03, 21.432], [-7.442, 7.563, 21.434], [-13.924, 12.517, 21.43], [-12.286, 7.566, 21.433], [-9.059, 12.545, 21.428], [-6.631, 8.803, 23.525], [-11.484, 8.803, 23.525], [-8.249, 6.316, 23.525], [-14.718, 11.291, 23.525], [-13.101, 6.316, 23.525], [-9.866, 11.291, 23.525], [-7.44, 11.291, 23.525], [-12.292, 11.291, 23.525], [-9.057, 8.803, 23.525], [-5.822, 6.316, 23.525], [-13.91, 8.803, 23.525], [-10.675, 6.316, 23.525], [-8.249, 10.047, 25.63], [-13.101, 10.047, 25.63], [-9.866, 7.56, 25.63], [-6.631, 12.535, 25.63], [-14.718, 7.56, 25.63], [-11.484, 12.535, 25.63], [-5.822, 10.047, 25.63], [-10.675, 10.047, 25.63], [-7.44, 7.56, 25.63], [-13.91, 12.535, 25.63], [-12.292, 7.56, 25.63], [-9.057, 12.535, 25.63]]}, "notes_on_the_results": {"warnings": ["By PET-MAD's energies of known phases, these two would react, by 0.10 eV an atom. This is their contact before any new phase has grown."]}, "run_times": ["search of a film's placings with PET-MAD (112 atoms): 72 s on 16 vCPUs (Intel Xeon).", "r²SCAN+rVV10 relaxation of a slab, 5 runs (48 to 112 atoms): 110 to 491 s each on 16 vCPUs (AMD EPYC, Intel Xeon).", "r²SCAN+rVV10 levels of a slab (112 atoms): 78 s on 16 vCPUs (Intel Xeon)."]}